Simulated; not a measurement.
{"material": "R-3m PdCoO₂(01-12) on I-4 Ni₃P(110)", "family": "joints between two conductors", "design": {"substrate": "Ni3P", "film": "PdCoO2", "fit": 1}, "method": "One abrupt interface between two stoichiometric slabs in vacuum, at 0 K, with the film strained to the substrate. Indices are on the axes of each space group's standard setting. Each crystal was relaxed beforehand in r²SCAN+rVV10 in VASP. The learned potential PET-MAD ranked its faces and endings, and with D3 chose the arrangement, and but for magnetic metals and some other magnets set the film's thinning and inner displacements and each slab's far face, which DFT holds as they are. r²SCAN+rVV10 in our DFT code (PAW, 480 eV, dipole correction) relaxed up to 6 Å on each side of the interface, and the same atoms of each slab alone, for up to three pairs of endings. The values are those of the pair with the highest work of separation less the cost of its two cuts, which is the potential's less what the bare slabs gain in DFT.", "check_against_measurements": {"summary": "The works were compared with published values for 30 pairs. The 6 pairs of solid elements, whose values rest on estimated surface energies, were 0.27 J/m² off (root mean square), but the 24 of a metal on a carbide, nitride or boride, mostly measured as liquid drops and then raised by 28% (the median by which the solid metals' calculated surface energies exceed their liquids' measured surface tensions), were 1.3 J/m² too high on average, and their differences hardly beat predicting none (1.15 against 1.26 J/m²). The work functions of 41 faces, nearly all of elements, were 0.31 eV off, and 0.11 eV too low on average. Works between other compounds, and the distance, are unchecked. About a fifth of the library was added after this comparison: most of its magnets, ordered alloys and semimetals, every crystal of over 24 atoms, and those with Pr, Nd or a noble gas.", "properties": {"work of separation": {"bar": "missed, with an error in a change of 1.18 J/m², against a bar of 0.45 and 1.44 for predicting no change", "least_change_taken_as_resolved": "1.45 J/m²"}, "contact potential": {"bar": "missed, with an error in a change of 0.41 eV, against a bar of 0.30 and 0.82 for predicting no change", "least_change_taken_as_resolved": "0.45 eV"}}}, "warnings": ["Nothing tests how far the two crystals would react in time, or whether this interface could be grown. Other faces, endings or oxygen contents can give very different values."], "substrate": {"formula": "Ni3P", "space_group": "I-4", "lattice_lengths_A": [8.844, 8.844, 4.317], "face": "(110)", "cells_in_the_ending": 1, "outer_planes_before_relaxing": "Ni₂, NiP at 0.4 Å, P at 1.0 Å, Ni at 1.3 Å", "on_the_relaxed_bare_face": "each element's outermost atom lies at a depth of 0.0 Å for Ni and 0.2 Å for P", "bare_work_function_eV": 4.89}, "film": {"formula": "PdCoO2", "space_group": "R-3m", "lattice_lengths_A": [2.817, 2.817, 17.74], "face": "(01-12)", "cells_in_the_ending": 1, "outer_planes_before_relaxing": "O, PdCo at 0.5 Å, O at 1.1 Å, O at 2.4 Å", "on_the_relaxed_bare_face": "each element's outermost atom lies at a depth of 0.0 Å for O, 0.5 Å for Co and 0.5 Å for Pd", "note": "The lattice lengths are the unstrained crystal's, and the bare levels the strained film's.", "bare_work_function_eV": 5.01}, "fit": "6 cells of PdCoO₂(01-12) on 4 of Ni₃P(110), with [2-1-10] along [001], in 108.0 Å² and 248 atoms; the film is strained by +2.2% and +2.0% in the plane and −1.6% along its normal", "values": {"work_of_separation_J_per_m2": 1.93, "shortest_distance_across_A": 1.85, "contact_potential_eV": 0.12}, "standard_errors": {}, "definitions": {"work_of_separation_J_per_m2": "The energy to part the interface into two relaxed slabs, with the film still strained.", "shortest_distance_across_A": "The shortest distance between an atom of the substrate and one of the film.", "contact_potential_eV": "The film's work function less the substrate's, on the bare faces that join."}, "search": ["the learned potential PET-MAD, with D3's dispersion, relaxed 32 placings, and has a work of separation of 2.03 J/m² for this one", "Ni₃P ends, before relaxing and in one cell of its face, in Ni₂, NiP at 0.4 Å, P at 1.0 Å, Ni at 1.3 Å", "PdCoO₂ ends, before relaxing and in one cell of its face, in O, PdCo at 0.5 Å, O at 1.1 Å, O at 2.4 Å"], "other_endings": [], "bonding": "shortest distance across 1.85 Å (O–Ni, the film's atom first); contacts within 1.17 times their covalent radii and 0.7 Å of both atoms' shortest: O–Ni 3.7 per nm² at 1.85–1.93 Å, Co–Ni 5.6 per nm² at 2.42–2.72 Å, Pd–Ni 9.3 per nm² at 2.55–3.05 Å, Co–P 1.9 per nm² at 2.57 Å", "structure": {"cell_A": [[-8.634, 0.0, 0.0], [0.0, -12.508, 0.0], [0.0, 0.0, 35.84]], "symbols": "Ni Ni P Ni P Ni Ni Ni Ni Ni Ni P Ni P Ni Ni Ni Ni P Ni P Ni Ni Ni Ni Ni Ni P Ni P Ni Ni Ni Ni P Ni P Ni Ni Ni Ni Ni Ni P Ni P Ni Ni Ni Ni P Ni P Ni Ni Ni Ni Ni Ni P Ni P Ni Ni Ni Ni P Ni P Ni Ni Ni Ni Ni Ni P Ni P Ni Ni Ni Ni P Ni P Ni Ni Ni Ni Ni Ni P Ni P Ni Ni Ni Ni P Ni P Ni Ni Ni Ni Ni Ni P Ni P Ni Ni Ni Ni P Ni P Ni Ni Ni Ni Ni Ni P Ni P Ni Ni O Co Pd O O Co Pd O O Co Pd O O Co Pd O O Co Pd O O Co Pd O O Co Pd O O Co Pd O O Co Pd O O Co Pd O O Co Pd O O Co Pd O O Co Pd O O Co Pd O O Co Pd O O Co Pd O O Co Pd O O Co Pd O O Co Pd O O Co Pd O O Co Pd O O Co Pd O O Co Pd O O Co Pd O O Co Pd O O Co Pd O O Co Pd O O Co Pd O O Co Pd O O Co Pd O", "substrate_atoms": 128, "positions_from_the_learned_potential_A": [[-3.12, -0.89, 6.56], [-2.14, -3.3, 6.61], [-0.97, -1.52, 6.73], [-3.21, -5.59, 6.84], [-5.36, -5.05, 7.16], [-4.22, -3.22, 7.64], [-4.31, -0.67, 8.63], [-2.17, -1.93, 8.69], [-2.17, -4.32, 8.99], [-4.33, -5.55, 9.12], [-4.27, -2.91, 10.02], [-1.16, -1.03, 10.35], [-3.32, -0.63, 10.93], [-5.32, -4.61, 10.88], [-2.18, -2.8, 11.25], [-3.14, -5.21, 11.31], [-0.99, -1.03, 12.62], [-4.32, -3.43, 12.62], [-3.15, -1.62, 13.02], [-5.5, -5.58, 12.98], [-3.33, -5.19, 13.57], [-2.12, -3.32, 13.88], [-2.16, -0.67, 14.78], [-4.37, -1.91, 14.88], [-4.37, -4.28, 15.25], [-2.15, -5.55, 15.33], [-2.2, -2.9, 16.24], [-3.32, -1.03, 16.63], [-1.19, -0.52, 17.24], [-3.22, -4.61, 17.12], [-4.46, -2.8, 17.44], [-5.35, -5.27, 17.51], [-0.96, -7.14, 6.56], [-8.61, -9.55, 6.61], [-7.45, -7.77, 6.73], [-1.06, -11.85, 6.84], [-3.2, -11.31, 7.16], [-2.06, -9.47, 7.64], [-2.15, -6.92, 8.63], [-0.02, -8.18, 8.69], [-0.01, -10.58, 8.99], [-2.17, -11.8, 9.12], [-2.12, -9.17, 10.02], [-7.64, -7.29, 10.35], [-1.16, -6.89, 10.93], [-3.16, -10.87, 10.88], [-0.02, -9.05, 11.25], [-0.98, -11.46, 11.31], [-7.46, -7.28, 12.61], [-2.16, -9.68, 12.62], [-0.99, -7.88, 13.01], [-3.32, -11.84, 12.97], [-1.17, -11.44, 13.59], [-8.59, -9.58, 13.89], [-0.0, -6.92, 14.77], [-2.19, -8.18, 14.89], [-2.18, -10.54, 15.28], [-8.63, -11.82, 15.37], [-8.58, -9.16, 16.25], [-1.14, -7.31, 16.62], [-7.64, -6.79, 17.18], [-1.01, -10.86, 17.17], [-2.25, -9.08, 17.4], [-3.25, -11.53, 17.54], [-7.44, -0.89, 6.56], [-6.45, -3.3, 6.61], [-5.29, -1.52, 6.73], [-7.53, -5.59, 6.84], [-1.04, -5.05, 7.16], [-8.54, -3.22, 7.64], [-8.63, -0.67, 8.63], [-6.49, -1.93, 8.69], [-6.49, -4.32, 8.99], [-0.01, -5.55, 9.12], [-8.59, -2.91, 10.02], [-5.48, -1.03, 10.35], [-7.63, -0.63, 10.93], [-1.0, -4.61, 10.88], [-6.5, -2.8, 11.25], [-7.45, -5.21, 11.31], [-5.29, -1.03, 12.61], [-0.02, -3.43, 12.62], [-7.48, -1.62, 13.0], [-1.17, -5.58, 12.98], [-7.65, -5.19, 13.58], [-6.43, -3.33, 13.84], [-6.49, -0.66, 14.74], [-0.05, -1.93, 14.88], [-0.06, -4.29, 15.27], [-6.48, -5.54, 15.35], [-6.49, -2.9, 16.16], [-7.64, -1.03, 16.61], [-5.49, -0.54, 17.08], [-7.5, -4.62, 17.16], [-0.08, -2.83, 17.38], [-1.1, -5.3, 17.55], [-5.28, -7.14, 6.56], [-4.3, -9.55, 6.61], [-3.13, -7.77, 6.73], [-5.37, -11.85, 6.84], [-7.52, -11.31, 7.16], [-6.38, -9.47, 7.64], [-6.47, -6.92, 8.63], [-4.33, -8.18, 8.69], [-4.33, -10.58, 8.99], [-6.49, -11.8, 9.12], [-6.43, -9.17, 10.02], [-3.32, -7.29, 10.35], [-5.48, -6.89, 10.93], [-7.48, -10.87, 10.88], [-4.34, -9.05, 11.25], [-5.3, -11.46, 11.31], [-3.13, -7.29, 12.61], [-6.49, -9.68, 12.62], [-5.32, -7.87, 13.01], [-7.67, -11.83, 12.98], [-5.49, -11.44, 13.56], [-4.27, -9.58, 13.84], [-4.32, -6.92, 14.75], [-6.51, -8.17, 14.89], [-6.52, -10.54, 15.24], [-4.29, -11.79, 15.31], [-4.29, -9.14, 16.17], [-5.46, -7.27, 16.6], [-3.33, -6.79, 17.14], [-5.31, -10.88, 17.09], [-6.44, -9.07, 17.42], [-7.47, -11.52, 17.52], [-8.46, -1.51, 29.28], [-7.02, -0.45, 28.79], [-8.46, -3.42, 28.76], [-8.46, -11.71, 28.41], [-7.02, -0.77, 26.99], [-8.46, -12.12, 26.54], [-7.02, -2.74, 26.5], [-7.02, -10.96, 26.04], [-8.46, -0.06, 24.7], [-7.02, -11.41, 24.21], [-8.46, -2.03, 24.21], [-8.46, -10.25, 23.73], [-7.02, -11.85, 22.38], [-8.47, -10.68, 21.91], [-7.01, -1.31, 21.9], [-7.0, -3.27, 21.39], [-8.49, -11.1, 20.06], [-7.0, -3.7, 19.52], [-8.46, -0.55, 19.61], [-8.46, -2.52, 19.19], [-8.46, -7.77, 29.28], [-7.02, -6.7, 28.79], [-8.46, -9.68, 28.76], [-8.46, -5.45, 28.41], [-7.02, -7.02, 26.99], [-8.46, -5.86, 26.54], [-7.02, -8.99, 26.5], [-7.02, -4.71, 26.04], [-8.46, -6.31, 24.7], [-7.02, -5.16, 24.21], [-8.46, -8.28, 24.21], [-8.45, -3.99, 23.73], [-7.01, -5.59, 22.38], [-8.44, -4.42, 21.89], [-7.02, -7.56, 21.92], [-7.03, -9.53, 21.46], [-8.43, -4.85, 20.05], [-7.06, -9.93, 19.62], [-8.46, -6.84, 19.64], [-8.45, -8.78, 19.17], [-2.7, -1.51, 29.28], [-1.26, -0.45, 28.79], [-2.7, -3.42, 28.76], [-2.7, -11.71, 28.41], [-1.26, -0.77, 26.99], [-2.7, -12.12, 26.54], [-1.26, -2.74, 26.5], [-1.26, -10.96, 26.04], [-2.7, -0.06, 24.7], [-1.26, -11.41, 24.21], [-2.7, -2.03, 24.21], [-2.7, -10.25, 23.72], [-1.28, -11.84, 22.38], [-2.72, -10.68, 21.88], [-1.26, -1.3, 21.92], [-1.25, -3.27, 21.45], [-2.72, -11.11, 20.02], [-1.25, -3.65, 19.6], [-2.68, -0.6, 19.63], [-2.69, -2.54, 19.19], [-2.7, -7.77, 29.28], [-1.26, -6.7, 28.79], [-2.7, -9.68, 28.76], [-2.7, -5.45, 28.41], [-1.26, -7.02, 26.99], [-2.7, -5.86, 26.54], [-1.26, -8.99, 26.5], [-1.26, -4.71, 26.04], [-2.7, -6.31, 24.7], [-1.26, -5.16, 24.21], [-2.7, -8.28, 24.21], [-2.7, -4.0, 23.74], [-1.25, -5.59, 22.38], [-2.69, -4.43, 21.91], [-1.26, -7.56, 21.92], [-1.27, -9.52, 21.43], [-2.67, -4.85, 20.08], [-1.27, -9.9, 19.57], [-2.7, -6.82, 19.64], [-2.72, -8.78, 19.16], [-5.58, -1.51, 29.28], [-4.14, -0.45, 28.79], [-5.58, -3.42, 28.76], [-5.58, -11.71, 28.41], [-4.14, -0.77, 26.99], [-5.58, -12.12, 26.54], [-4.14, -2.74, 26.5], [-4.14, -10.96, 26.04], [-5.58, -0.06, 24.7], [-4.14, -11.41, 24.21], [-5.58, -2.03, 24.21], [-5.58, -10.25, 23.73], [-4.14, -11.84, 22.38], [-5.59, -10.69, 21.89], [-4.14, -1.3, 21.91], [-4.14, -3.28, 21.45], [-5.59, -11.13, 20.06], [-4.1, -3.68, 19.62], [-5.56, -0.6, 19.61], [-5.49, -2.56, 19.05], [-5.58, -7.77, 29.28], [-4.14, -6.7, 28.79], [-5.58, -9.68, 28.76], [-5.58, -5.45, 28.41], [-4.14, -7.02, 26.99], [-5.58, -5.86, 26.54], [-4.14, -8.99, 26.5], [-4.14, -4.71, 26.04], [-5.58, -6.31, 24.7], [-4.14, -5.16, 24.21], [-5.58, -8.28, 24.21], [-5.58, -3.99, 23.72], [-4.14, -5.6, 22.38], [-5.58, -4.43, 21.89], [-4.15, -7.56, 21.9], [-4.15, -9.52, 21.39], [-5.57, -4.87, 20.03], [-4.17, -9.96, 19.54], [-5.61, -6.85, 19.61], [-5.66, -8.81, 19.14]], "relaxed_positions_A": [[-3.12, -0.89, 6.56], [-2.14, -3.3, 6.61], [-0.97, -1.52, 6.73], [-3.21, -5.59, 6.84], [-5.36, -5.05, 7.16], [-4.22, -3.22, 7.64], [-4.31, -0.67, 8.63], [-2.17, -1.93, 8.69], [-2.17, -4.32, 8.99], [-4.33, -5.55, 9.12], [-4.27, -2.91, 10.02], [-1.16, -1.03, 10.35], [-3.32, -0.63, 10.93], [-5.32, -4.61, 10.88], [-2.18, -2.8, 11.25], [-3.14, -5.21, 11.31], [-1.0, -1.02, 12.63], [-4.32, -3.44, 12.62], [-3.16, -1.63, 13.04], [-5.5, -5.59, 13.0], [-3.32, -5.19, 13.58], [-2.12, -3.32, 13.9], [-2.17, -0.68, 14.82], [-4.38, -1.93, 14.9], [-4.38, -4.3, 15.27], [-2.17, -5.56, 15.37], [-2.21, -2.93, 16.27], [-3.33, -1.07, 16.66], [-1.2, -0.52, 17.24], [-3.26, -4.63, 17.17], [-4.55, -2.85, 17.38], [-5.39, -5.34, 17.56], [-0.96, -7.14, 6.56], [-8.61, -9.55, 6.61], [-7.45, -7.77, 6.73], [-1.06, -11.85, 6.84], [-3.2, -11.31, 7.16], [-2.06, -9.47, 7.64], [-2.15, -6.92, 8.63], [-0.02, -8.18, 8.69], [-0.01, -10.58, 8.99], [-2.17, -11.8, 9.12], [-2.12, -9.17, 10.02], [-7.64, -7.29, 10.35], [-1.16, -6.89, 10.93], [-3.16, -10.87, 10.88], [-0.02, -9.05, 11.25], [-0.98, -11.46, 11.31], [-7.46, -7.28, 12.62], [-2.16, -9.69, 12.63], [-1.0, -7.88, 13.03], [-3.31, -11.86, 12.99], [-1.16, -11.44, 13.61], [-8.59, -9.57, 13.91], [-0.0, -6.93, 14.79], [-2.2, -8.2, 14.9], [-2.19, -10.56, 15.33], [-8.64, -11.82, 15.4], [-8.59, -9.17, 16.28], [-1.15, -7.31, 16.64], [-7.65, -6.81, 17.19], [-1.02, -10.87, 17.23], [-2.26, -9.09, 17.39], [-3.29, -11.56, 17.56], [-7.44, -0.89, 6.56], [-6.45, -3.3, 6.61], [-5.29, -1.52, 6.73], [-7.53, -5.59, 6.84], [-1.04, -5.05, 7.16], [-8.54, -3.22, 7.64], [-8.63, -0.67, 8.63], [-6.49, -1.93, 8.69], [-6.49, -4.32, 8.99], [-0.01, -5.55, 9.12], [-8.59, -2.91, 10.02], [-5.48, -1.03, 10.35], [-7.63, -0.63, 10.93], [-1.0, -4.61, 10.88], [-6.5, -2.8, 11.25], [-7.45, -5.21, 11.31], [-5.29, -1.04, 12.62], [-0.03, -3.44, 12.63], [-7.49, -1.62, 13.01], [-1.17, -5.6, 13.0], [-7.65, -5.19, 13.6], [-6.43, -3.34, 13.83], [-6.49, -0.67, 14.75], [-0.07, -1.95, 14.88], [-0.07, -4.31, 15.3], [-6.48, -5.54, 15.38], [-6.55, -2.92, 16.13], [-7.66, -1.04, 16.61], [-5.49, -0.58, 17.1], [-7.51, -4.63, 17.2], [-0.08, -2.83, 17.38], [-1.11, -5.29, 17.56], [-5.28, -7.14, 6.56], [-4.3, -9.55, 6.61], [-3.13, -7.77, 6.73], [-5.37, -11.85, 6.84], [-7.52, -11.31, 7.16], [-6.38, -9.47, 7.64], [-6.47, -6.92, 8.63], [-4.33, -8.18, 8.69], [-4.33, -10.58, 8.99], [-6.49, -11.8, 9.12], [-6.43, -9.17, 10.02], [-3.32, -7.29, 10.35], [-5.48, -6.89, 10.93], [-7.48, -10.87, 10.88], [-4.34, -9.05, 11.25], [-5.3, -11.46, 11.31], [-3.13, -7.29, 12.62], [-6.5, -9.69, 12.62], [-5.32, -7.88, 13.01], [-7.67, -11.84, 13.0], [-5.48, -11.44, 13.57], [-4.27, -9.59, 13.84], [-4.31, -6.93, 14.76], [-6.52, -8.19, 14.89], [-6.54, -10.56, 15.26], [-4.29, -11.8, 15.33], [-4.29, -9.17, 16.16], [-5.46, -7.29, 16.6], [-3.33, -6.81, 17.15], [-5.34, -10.91, 17.09], [-6.44, -9.09, 17.42], [-7.48, -11.55, 17.54], [-8.44, -1.45, 29.29], [-7.0, -0.39, 28.81], [-8.44, -3.36, 28.77], [-8.44, -11.65, 28.43], [-7.0, -0.71, 27.0], [-8.44, -12.06, 26.55], [-7.0, -2.68, 26.51], [-7.0, -10.9, 26.06], [-8.44, 0.0, 24.71], [-7.0, -11.35, 24.23], [-8.44, -1.97, 24.23], [-8.44, -10.19, 23.75], [-7.01, -11.81, 22.4], [-8.46, -10.65, 21.93], [-6.99, -1.27, 21.92], [-6.98, -3.23, 21.4], [-8.48, -11.08, 20.09], [-6.97, -3.68, 19.52], [-8.45, -0.55, 19.65], [-8.45, -2.51, 19.18], [-8.44, -7.71, 29.29], [-7.0, -6.65, 28.81], [-8.44, -9.62, 28.77], [-8.44, -5.4, 28.43], [-7.0, -6.96, 27.0], [-8.44, -5.8, 26.55], [-7.0, -8.93, 26.51], [-7.0, -4.65, 26.06], [-8.44, -6.25, 24.71], [-7.0, -5.1, 24.23], [-8.44, -8.22, 24.23], [-8.44, -3.94, 23.75], [-6.99, -5.55, 22.39], [-8.42, -4.38, 21.91], [-7.01, -7.52, 21.95], [-7.02, -9.49, 21.48], [-8.41, -4.83, 20.08], [-7.06, -9.91, 19.65], [-8.44, -6.83, 19.68], [-8.44, -8.76, 19.19], [-2.69, -1.45, 29.29], [-1.25, -0.39, 28.81], [-2.68, -3.36, 28.77], [-2.68, -11.65, 28.43], [-1.25, -0.71, 27.0], [-2.69, -12.06, 26.55], [-1.25, -2.68, 26.51], [-1.25, -10.9, 26.06], [-2.68, 0.0, 24.71], [-1.25, -11.35, 24.23], [-2.69, -1.97, 24.23], [-2.69, -10.19, 23.74], [-1.26, -11.8, 22.4], [-2.7, -10.64, 21.9], [-1.24, -1.27, 21.95], [-1.23, -3.23, 21.47], [-2.71, -11.08, 20.05], [-1.22, -3.64, 19.63], [-2.66, -0.59, 19.68], [-2.64, -2.52, 19.22], [-2.69, -7.71, 29.29], [-1.25, -6.65, 28.81], [-2.68, -9.62, 28.77], [-2.68, -5.4, 28.43], [-1.25, -6.96, 27.0], [-2.69, -5.8, 26.55], [-1.25, -8.93, 26.51], [-1.25, -4.65, 26.06], [-2.68, -6.25, 24.71], [-1.25, -5.1, 24.23], [-2.69, -8.22, 24.23], [-2.68, -3.94, 23.76], [-1.23, -5.55, 22.4], [-2.67, -4.39, 21.93], [-1.25, -7.52, 21.94], [-1.26, -9.48, 21.45], [-2.65, -4.83, 20.11], [-1.26, -9.88, 19.59], [-2.69, -6.81, 19.68], [-2.71, -8.76, 19.15], [-5.56, -1.45, 29.29], [-4.12, -0.39, 28.81], [-5.56, -3.36, 28.77], [-5.56, -11.65, 28.43], [-4.12, -0.71, 27.0], [-5.56, -12.06, 26.55], [-4.12, -2.68, 26.51], [-4.12, -10.9, 26.06], [-5.56, 0.0, 24.71], [-4.12, -11.35, 24.23], [-5.56, -1.97, 24.23], [-5.56, -10.19, 23.75], [-4.13, -11.81, 22.39], [-5.57, -10.65, 21.91], [-4.12, -1.27, 21.93], [-4.11, -3.24, 21.46], [-5.59, -11.1, 20.09], [-4.06, -3.65, 19.62], [-5.55, -0.59, 19.65], [-5.46, -2.53, 19.05], [-5.56, -7.71, 29.29], [-4.12, -6.65, 28.81], [-5.56, -9.62, 28.77], [-5.56, -5.4, 28.43], [-4.12, -6.96, 27.0], [-5.56, -5.8, 26.55], [-4.12, -8.93, 26.51], [-4.12, -4.65, 26.06], [-5.56, -6.25, 24.71], [-4.12, -5.1, 24.23], [-5.56, -8.22, 24.23], [-5.56, -3.94, 23.74], [-4.12, -5.55, 22.4], [-5.55, -4.39, 21.9], [-4.13, -7.53, 21.93], [-4.14, -9.48, 21.41], [-5.54, -4.84, 20.05], [-4.16, -9.93, 19.56], [-5.59, -6.85, 19.66], [-5.65, -8.8, 19.15]], "largest_force_eV_per_A": 0.025}, "run_times": ["structure search with the learned potential PET-MAD and D3 (248 atoms): 619 s on 16 vCPUs (AMD EPYC).", "r²SCAN+rVV10 relaxation of a slab in our DFT code, 3 runs (120 to 248 atoms): 161 to 2,573 s each on 16 vCPUs (Intel Xeon).", "r²SCAN+rVV10 single point of a slab in our DFT code (248 atoms): 1,188 s on 60 vCPUs (Intel Xeon).", "r²SCAN+rVV10 single point of a slab in our DFT code, 2 runs (120 to 128 atoms): 475 to 547 s each on 16 vCPUs (Intel Xeon)."]}